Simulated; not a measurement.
{"formula": "AgAlO2", "space_group": "R-3m", "property": "point defect", "of": {"defect": "Si on Al's site"}, "method": {"name": "r²SCAN supercell at one k-point, searched from several starting structures in PBEsol, relaxed in VASP, given its energies by single points in our DFT code, corrected for its size, and set against HSE06's band edges", "program": "VASP 6.6.1 for the supercells' structures, with our DFT code for their energies, our DFT code for the band edges and the permittivity, and pydefect 0.10.1 for the correction", "known_error": "Twenty donors' levels were 0.15 eV from measured ones on average, but the seven deeper than 0.1 eV were 0.4 off and the worst 1.4; formation energies were 0.5 eV off for Schottky and Frenkel pairs, nearly all in halides, and a like calculation of neutral oxygen vacancies was 0.8 eV off. All those tests but the oxygen vacancies' had VASP's energies for the supercells, and not our DFT code's. The cells weren't relaxed again in our DFT code, which would usually change the energies only slightly."}, "notes": ["Charges from +1 to −1 were calculated, in a supercell of 72 atoms whose images lie 9.5 Å apart. There, at one mean-value k-point, away from Γ, VASP relaxed seven defect structures with PBEsol, and then, with r²SCAN, the best at each charge that the defect held. A relaxation stops, often at its first step in the second functional, once it is predicted to gain under 4 meV more in the first or 8 meV in the second, and that gain is counted. One that runs out of steps may have up to 50 meV left. The size correction (after Kumagai and Oba) uses a static permittivity of 8.1 to 11.0 by axis.", "The remaining notes are on the crystal's structure and ground state.", "r²SCAN puts Cu's and Ag's filled d levels too high, so such a compound's gap is typically 0.8 to 1.5 eV too narrow, and can close."], "caution": "Some of these results are doubtful; see the notes after them.", "structure": {"cell": {"a": 2.88, "c": 18.39}, "sites": [["Ag", "3a", 0, 0, 0], ["Al", "3b", 0, 0, 0.5], ["O", "6c", 0, 0, 0.1148]], "relaxed_in": "r²SCAN", "starting_structure": "a calculated one from the Materials Cloud three-dimensional crystals database, as copied in the data set Massive Atomic Diversity"}, "values": {"host_band_gap_eV": 2.8, "stable_charges": [1, 0], "further_charges_may_be_stable": true, "transition_levels": [{"charges": "+1/0", "above_valence_band_eV": 2.73, "below_conduction_band_eV": 0.07, "kind": "shallow donor"}], "formation_energy_with_fermi_level_at_valence_band_top_eV": {"+1": -0.28, "0": 2.45}, "formation_energy_with_fermi_level_in_mid_gap_eV": 1.12, "growth_for_these_energies": {"chemical_potentials_from_elements_at_0_K_eV": {"Si": -7.28, "Al": -6.9}, "in_equilibrium_with": ["elemental Ag", "solid Al₂O₃ from the Materials Project", "solid Al₂SiO₅ from the Materials Project"]}}, "ground_state": {"method": "r²SCAN", "program": "our DFT code", "energy_above_hull_meV_per_atom": 0, "magnetic_order": "none"}, "notes_on_the_results": {"notes": ["Aligned by the mean electrostatic potential, HSE06's valence-band top lies 0.72 eV below r²SCAN's, and its conduction-band bottom 0.23 eV above r²SCAN's, whose gap is 1.86 eV with the supercell's settings. Unless it is said below, a deep level stays put while those edges move, so its depth changes by that edge's shift.", "The formation energies and levels are from single points in our DFT code with r²SCAN, at the same k-point, on the structures that VASP relaxed: the perfect cell's and the defect's at a charge of +1. The elements' energies are our DFT code's too, as the chemical potentials are. The structures, the spins, the orbitals that decide which states count and the band masses are VASP's. So are r²SCAN's own gap and band edges above.", "The level (+1/0) is shallow: no deeper state of its electron was found by a search that began in PBEsol, and a hydrogen-like model with a calculated band mass of 0.52 free-electron masses binds it by roughly 0.072 eV.", "At a charge of +1, it has 6 O at 1.82 Å, where Al had 6 O at 1.92 Å.", "By these energies the crystal can't form from O₂ at 1000 K and 1 bar (−1.10 eV for O), so the growth that needs the least of that gas is taken, whether or not it is the best.", "At a charge of −1 each of the search's usual starting structures that settled in PBEsol left the extra electrons in its conduction band, which lies too low, or just below it, in an orbital that reaches far from the defect. In the perfect supercell, the best of nine other k-points puts the lowest empty level 0.57 eV higher than the usual one does. So three distorted starting structures were relaxed again at that k-point, whose total energies can't be set against the usual one's. None gave a settled structure with those electrons localised below the usual k-point's conduction band. A DX centre isn't ruled out.", "With the Fermi level less than 0.28 eV above the valence-band top its energy is below zero, so it would form until it had pushed the Fermi level back.", "Only the nearest neighbours are listed, so longer bonds may be left out. HSE06 often makes so wide a gap too narrow, by a few tenths of an eV or, in the widest, by over 2 eV, so levels may lie further from one edge or both than is given, and one just inside the true gap may be missed. The edges' error also passes into the formation energies of charged states, and of those with a shallow or localised carrier."]}, "run_times": {"this_property": ["Our DFT code, r²SCAN single point, 3 runs: from 3 s (4 atoms, 256 k-points) to 39 s (72 atoms, 1 k-point, charged cell) on 4 vCPUs, summing to 60 s.", "Our DFT code, HSE06 single point with band energies (4 atoms, 256 k-points, bands at 2 k-points): 15 s on 16 vCPUs (AMD EPYC).", "Our DFT code, r²SCAN single point with band energies (4 atoms, 400 k-points, bands at 4 k-points): 5 s on 4 vCPUs (AMD EPYC).", "Our DFT code, r²SCAN DFPT Γ-point phonons, permittivity and Born charges with their ground state (4 atoms, 256 k-points, 256-point k-mesh for the density and further k-points of its own for the field's response): 12 s on 4 vCPUs (AMD EPYC).", "pydefect, finite-size charge corrections, 6 runs: 2 s each on 4 vCPUs (Intel Xeon), summing to 12 s.", "Its runs, timed or not, include those on the perfect crystal, and any on an element, but not those behind its hull of competing phases."]}}